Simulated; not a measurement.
{"formula": "Ce2SeBr2", "space_group": "R-3m", "property": "magnetic ground state among collinear orders", "method": {"name": "r²SCAN+rVV10", "program": "dft", "known_error": "On compounds of Ce, Yb and the actinides in our tests, it told rightly whether a magnet has a net moment or is an antiferromagnet in 29 of 41, and gave moments to 30 of 43 that have no magnetic order. Its competing phases and elements may have used any of our builds. Put on one zero, their energies agreed within 0.13 meV per atom in nine of ten, but about one magnetic run in fifty ended in another state."}, "notes": ["The moments are spins alone, and a site's is that within a sphere whose radius is about 0.4 of its atom's shortest bond.", "The polarisation is averaged over about 0.1 eV.", "r²SCAN leaves the 4f electron of trivalent Ce at the Fermi level, which can make an insulator a metal. A partly filled 4f shell has several states in r²SCAN, and a calculation can end in one that is up to 0.1 eV per atom above the lowest.", "Without a U, r²SCAN+rVV10 can turn an insulating oxide or halide with moments into a metal.", "r²SCAN+rVV10 can give a metal moments that are too large, or that the real one lacks, and can choose the wrong order.", "The moment on Ce is the spin alone, without the orbital moment, which opposes the spin and is usually larger."], "caution": "Some of these results are doubtful; see the notes after them.", "structure": {"cell": {"a": 4.21, "c": 30.079}, "sites": [["Ce", "6c", 0, 0, 0.3887], ["Se", "3a", 0, 0, 0], ["Br", "6c", 0, 0, 0.2168]], "relaxed_in": "r²SCAN+rVV10", "starting_structure": "a calculated one from the Alexandria database"}, "values": {"magnetic_order": "ferromagnetic", "kind_of_order_is_decided_in_this_method": false, "net_moment_μB_per_formula_unit": 2.42, "magnetisation_T": 0.18, "site_moments_μB": {"Ce": 1.09}, "spin_polarisation_at_fermi_level_percent": 57, "list_of_orders_from_another_structure_or_filling": [{"order": "spins opposed in none of the Ce–Ce pairs at 4.10 Å, all at 4.13 Å, none at 5.89 Å and none at 6.70 Å", "energy_meV_per_magnetic_atom": -37}, {"order": "spins opposed in all of the Ce–Ce pairs at 4.10 Å, all at 4.13 Å, all at 5.89 Å and all at 6.70 Å", "energy_meV_per_magnetic_atom": -23}, {"order": "spins opposed in all of the Ce–Ce pairs at 4.10 Å, none at 4.13 Å, all at 5.89 Å and all at 6.70 Å", "energy_meV_per_magnetic_atom": -23}, {"order": "spins opposed in none of the Ce–Ce pairs at 4.10 Å, none at 4.13 Å, none at 5.89 Å and all at 6.70 Å", "energy_meV_per_magnetic_atom": -18.1}, {"order": "parallel spins", "energy_meV_per_magnetic_atom": 0}]}, "ground_state": {"method": "r²SCAN+rVV10", "program": "dft", "energy_above_hull_meV_per_atom": 0}, "notes_on_the_results": {"notes": ["Opposed spins lay about as low or lower in the rougher runs, and that order may not have been relaxed in the structure by which parallel spins then gained, so the kind of order isn't decided.", "By their coarse meshes of k-points, the list's energies can be several meV off.", "The runs in the list of orders had another structure, spin state or filling of the orbitals than the ground state, so their energies don't measure the coupling of its spins.", "The pairs that Se bridges at over 140° are Ce–Se–Ce at 5.89 Å (180°).", "This is the lowest state found from 20 collinear starts. The list's distances and energies, per Ce, are from rougher runs with fewer k-points, on one structure close to the final one. With the two compared states relaxed and with the full k-points, the best other state (spins opposed in all of the pairs at 4.10 Å, half at 4.13 Å, none at 5.89 Å and none at 6.70 Å) lies 5.4 meV per Ce higher. The list leaves out further states, from −3.8 up.", "Parallel spins gain 110 meV per Ce on leaving the crystal's symmetry, under which the electrons share a degenerate level's orbitals equally. That comes from filling some of those orbitals rather than others, together with the distortion, and mostly from the filling if the atoms hardly move.", "Spin–orbit coupling, which the search of orders leaves out, splits an f shell's levels by itself, so the real crystal may gain nothing by distorting.", "A distortion to a lower symmetry strains the crystal by up to 0.8%, which is averaged out in the structure that is given."]}}